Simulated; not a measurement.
{"formula": "BaTm2CoO5", "space_group": "Pnma", "property": "surface energy and band edges", "of": {"face": "(0 0 1)", "termination": "BaO, with Tm at 0.13 Å beneath it as cut"}, "method": {"name": "r²SCAN+U (U = 2.3 eV on Co) on a slab", "program": "our DFT code"}, "notes": ["In the slab, the orbitals that have a U started from the crystal's own filling. The free atoms were slightly shaken. The outer ions' other fillings weren't searched, and one may lie lower.", "The slab is bare and stoichiometric. A learned potential (PET-OMat) chose its cut and starting positions, from which r²SCAN+U relaxed it.", "The remaining notes are on the crystal's structure and ground state.", "Tm is calculated as trivalent, with its 4f electrons held in the core, so their moment and levels are left out. Its PAW file is pslibrary's, regenerated with an added f projector that was set by agreement with VASP.", "Tm's empty 4f level may really lie below the conduction band, and narrow the gap.", "In our tests on oxides, the gap in r²SCAN with a U missed measured ones by 0.5 eV on average, and was about as often too wide as too narrow.", "r²SCAN+U can choose the wrong magnetic order, or give one to a crystal that really has none."], "caution": "Some of these results are doubtful; see the notes after them.", "values": {"surface_energy_J_per_m2": null, "ionisation_energy_eV": null, "electron_affinity_eV": null}, "structure": {"cell": {"a": 12.129, "b": 5.65, "c": 6.971}, "sites": [["Ba", "4c", 0.0997, 0.25, 0.0794], ["Tm", "4c", 0.2084, 0.25, 0.6215], ["Tm", "4c", 0.4257, 0.25, 0.9021], ["Co", "4c", 0.3467, 0.25, 0.307], ["O", "4c", 0.3968, 0.25, 0.5797], ["O", "8d", 0.0655, 0.5013, 0.6651], ["O", "8d", 0.2246, 0.5003, 0.3639]], "relaxed_in": "r²SCAN+U (U = 2.3 eV on Co)", "starting_structure": "a calculated one from the Materials Project", "slab": {"atoms": 144, "thickness_A": 13.9, "surface_cell": {"a": 11.3, "b": 12.13, "gamma": 90.0}}}, "ground_state": {"method": "r²SCAN+U", "program": "our DFT code", "energy_above_hull_meV_per_atom": 0, "magnetic_order_without_4f_moments": "antiferromagnetic"}, "notes_on_the_results": {"notes": ["The slab, or the cell that it's set against, may not have kept the crystal's state of spins and orbitals. So its figures are unreliable, and none is given as a value.", "The cut breaks 14.6 Ba–O (2.70 to 3.24 Å), 11.7 Tm–O (2.29 to 2.31 Å) and 2.9 Co–O (2.00 Å) bonds per nm², besides 2.9 Tm–Co (2.76 Å) contacts, for the two new faces together.", "The remaining notes are on the crystal's structure and ground state.", "Learned potentials relaxed some other structures of this formula and put them higher, and DFT didn't calculate them, so one may still be lower."], "on_the_method": {"known_error": "None applies, since it gives no value."}}, "run_times": {"this_property": ["The learned potential PET-OMat, first guess at the structure, which DFT may not use (72 atoms): 11 s on 4 vCPUs (Intel Xeon).", "The learned potential PET-OMat, screening and relaxations of candidate slabs, 5 runs: from 12 s (at most 96 atoms) to 8.8 min (at most 200 atoms, 6 faces) on 16 vCPUs (AMD EPYC), summing to 17 min.", "Our DFT code, r²SCAN+U relaxation in a fixed cell, 8 runs (spin-polarised): from 8.7 min (72 atoms, 16 k-points, 10 steps) to 54 min (144 atoms, 4 k-points, cell with vacuum, 10 steps) on 16 vCPUs (Intel Xeon), summing to 3.1 h.", "Our DFT code, r²SCAN+U relaxation in a fixed cell (216 atoms, 4 k-points, spin-polarised, cell with vacuum, 6 steps): 18 min on 32 vCPUs (Intel Xeon).", "Our DFT code, r²SCAN+U single point, 11 runs (spin-polarised): from 35 s (72 atoms, 18 k-points) to 13 min (144 atoms, 9 k-points, cell with vacuum) on 16 vCPUs, summing to 58 min.", "Our DFT code, r²SCAN+U single point with band energies, 3 runs (spin-polarised): from 65 s (72 atoms, 8 k-points, bands at 1 k-point) to 36 min (216 atoms, 4 k-points, bands at 14 k-points, cell with vacuum) on 16 vCPUs (Intel Xeon), summing to 64 min.", "Our DFT code, HSE06 single point with band energies (72 atoms, 4 k-points, bands at 1 k-point, spin-polarised): 46 min on 32 vCPUs (Intel Xeon).", "Our DFT code, HSE06 single point (72 atoms, 4 k-points, spin-polarised, cell with vacuum): 5.4 h on 32 vCPUs (Intel Xeon).", "Our DFT code, HSE06 single point, with its SCF unconverged (144 atoms, 2 k-points, spin-polarised, cell with vacuum): 2.1 h on 32 vCPUs (Intel Xeon).", "Our DFT code, HSE06 single point, out of memory (144 atoms, 2 k-points, spin-polarised, cell with vacuum): 41 s on 16 vCPUs (Intel Xeon).", "Together these used 360 vCPU-hours.", "These runs were for 4 cuts of its faces together."]}}